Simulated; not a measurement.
{"material": "amorphous SiO₂/largely crystalline HfO₂ with an oxide layer of 75% C and 25% Ag", "family": "dipole layers between amorphous silica and largely crystalline hafnia", "design": {"dopant": "C", "codopant": "Ag", "share": 25}, "added_cations_1e14_per_cm2": {"Ag": 1.81, "C": 5.44}, "method": "Learned potentials made this structure. NEP89 quenched the two films, and PET-MAD relaxed them, and then, with every mass set to 25 u, melted the middle of the stack at 5000 K, held it at 3200 K for 4.5 ps, cooled it to 1400 K in 9 ps and then to 100 K, and relaxed it. r²SCAN at 500 eV (PAW, Γ point, dipole correction) then relaxed it for up to 12 steps, towards 0.12 eV/Å. Atoms tagged 0 stayed where the potentials put them, and those tagged 2 moved as one body. The undoped stacks' and crystalline oxides' values were calculated beforehand in the DFT code, with the same PAW files. A threshold shift is the vacuum step of a blank, which is the same stack with a layer of HfO₂, less this stack's. In trials with C alone, no chain of bonds joined the silica to the hafnia in 12 of 16 cells. The shift of such a cell is that of two separate faces with the oxide between them, and not of a bonded gate stack. About half of the carbon was free CO₂.", "check_against_measurements": "This method missed its check: for six elements, differences between mean shifts were 0.32 V off, where 0.25 was allowed and predicting no change gives 0.44. That supports a large change's direction, and not its size. The other quantities are unchecked. No measured shift was compared for Ag. No measured shift was compared for C.", "limits": "There is no silicon channel, gate metal or fixed charge, and the layer was put at the interface by hand. The potentials have no explicit long-range electrostatics. PET-MAD's energies favour large dipoles more than r²SCAN's do, so it probably exaggerates differences between layers. The slab's free faces can set its gap. The melt's height is fixed by an assumed volume for each oxide, which the added thickness mostly repeats.", "note": "This is one small glass. Its step scatters from glass to glass by 0.6 to 1.2 V, depending on the layer, so only the mean of many is a prediction. A state's shares are as the DFT code divides it among the atoms, and another division would give other shares.", "zero_of_the_shifts": "The blank only adds HfO₂ to HfO₂, which should shift nothing, yet its vacuum step lies 0.26 ± 0.05 V from that of the stack with no layer, for an unknown cause. So the zero of these shifts is unsure by about that much, and those from the blank were mostly more negative than the measured ones.", "threshold_shift_of_all_cells_V": {"mean": -0.97, "standard_error": 0.121, "cells": 117, "mean_from_the_stack_with_no_layer": -0.696}, "r2SCAN": {"vacuum_step_hafnia_less_silica_eV": -1.51, "slab_gap_eV": 3.435, "highest_filled_state_shares": {"Si": 0.02, "O": 0.38, "Hf": 0.0, "Ag": 0.59, "C": 0.0}, "lowest_empty_state_shares": {"Si": 0.0, "O": 0.4, "Hf": 0.6, "Ag": 0.0, "C": 0.0}, "threshold_shift_V": -0.018, "largest_force_left_eV_per_angstrom": 0.814, "dopants": {"Ag": {"effective_coordination_number": 2.65, "oxygen_bond_angstrom": 2.256, "share_of_its_oxygens_on_Si": 0.75, "share_of_its_oxygens_on_Hf": 0.0}, "C": {"effective_coordination_number": 2.24, "oxygen_bond_angstrom": 1.196, "share_of_its_oxygens_on_Si": 0.0, "share_of_its_oxygens_on_Hf": 0.43}}, "Si_O_Si_bridges": 47, "oxygens_on_one_Si": 2, "O_O_bonds": 0}, "structure_from_the_learned_potentials": {"cell_angstrom": [10.5, 10.5, 30.0], "elements": "Si O O O O O O O O O Si O Si O O Si Si Si O O O O Si O O O O O Si O O Si O O O Si Si O O O O O O O O Si O Si O O Si Si Si O Si Si Si Si O O Si O O Si O O O Si O O Si O O O Hf Hf Hf O O Hf Hf O O O O Hf O O O Hf O O Hf O O O Hf O O Hf Hf Hf O Hf O O O O Hf O Hf O O O Hf Hf O O O O Hf O Hf O Hf O O O O Hf O O O O O O O Hf O O O O Hf Hf O Ag Ag C O O O C O O O C O C O O O O C O C", "tags": "101111111000101100001001001001001111110001001000101111111000110011000111211211111111222211121212121221211221222221112122212122121222112111211222111111111111111111111", "positions_angstrom": [[7.084, 4.095, 12.072], [1.604, 3.578, 8.65], [9.035, 1.629, 9.627], [2.142, 2.63, 10.958], [7.866, 5.473, 12.043], [8.101, 9.74, 9.92], [7.016, 0.052, 12.322], [3.996, 6.589, 10.649], [5.554, 9.35, 10.5], [5.848, 6.997, 9.012], [1.526, 3.075, 7.116], [8.261, 9.441, 5.385], [9.411, 2.347, 11.013], [1.726, 1.472, 7.051], [9.915, 7.013, 11.859], [0.72, 7.891, 11.519], [8.939, 3.014, 6.031], [4.393, 4.19, 7.058], [9.164, 0.213, 7.508], [5.529, 4.785, 6.0], [4.178, 1.063, 10.606], [5.599, 0.946, 6.214], [9.341, 0.075, 5.891], [0.476, 9.4, 11.956], [7.541, 5.536, 7.57], [2.897, 3.779, 6.453], [4.047, 2.532, 12.743], [0.413, 10.182, 5.629], [8.28, 0.438, 8.829], [2.0, 7.223, 12.3], [4.138, 5.215, 8.291], [7.196, 8.347, 6.017], [10.253, 3.668, 10.593], [7.448, 8.033, 11.783], [10.311, 1.414, 11.948], [0.674, 0.287, 12.787], [2.11, 8.546, 9.037], [5.69, 4.1, 11.161], [1.435, 9.415, 7.869], [3.192, 10.084, 5.981], [8.231, 4.339, 5.328], [0.128, 0.189, 14.275], [5.116, 2.912, 7.754], [6.744, 0.899, 8.544], [8.394, 6.687, 9.737], [7.1, 5.345, 6.01], [7.702, 2.66, 7.055], [7.386, 6.855, 8.513], [2.911, 9.453, 10.114], [7.171, 6.848, 5.33], [1.313, 3.771, 10.208], [4.305, 6.59, 9.071], [3.136, 1.644, 11.703], [8.073, 2.863, 11.799], [4.345, 10.149, 9.829], [8.41, 6.818, 11.35], [7.032, 9.473, 11.153], [1.708, 10.411, 6.612], [7.702, 8.119, 7.547], [9.097, 1.572, 5.24], [4.771, 3.969, 12.532], [3.672, 5.13, 12.742], [4.488, 10.1, 8.21], [6.295, 1.896, 7.352], [0.971, 7.804, 9.904], [2.279, 0.645, 12.624], [5.653, 8.899, 6.035], [4.717, 10.113, 6.601], [10.487, 3.394, 6.542], [1.846, 5.174, 10.752], [2.869, 6.036, 11.643], [3.207, 7.557, 8.36], [4.772, 5.992, 24.76], [1.376, 4.138, 19.219], [5.258, 6.175, 19.293], [6.211, 9.495, 23.233], [0.018, 2.484, 19.484], [4.118, 7.852, 19.098], [1.228, 6.444, 17.814], [7.895, 0.758, 20.64], [2.691, 7.812, 20.637], [9.288, 0.804, 19.13], [10.438, 2.458, 17.116], [6.466, 5.871, 20.929], [2.33, 5.994, 24.709], [0.961, 2.494, 23.228], [10.023, 9.493, 24.76], [5.096, 0.744, 22.942], [3.756, 6.049, 20.785], [5.221, 2.338, 19.497], [1.264, 0.8, 19.145], [10.345, 7.744, 22.945], [5.271, 9.52, 19.564], [5.097, 7.743, 22.947], [1.246, 6.134, 20.998], [10.346, 4.244, 22.944], [10.446, 9.633, 19.424], [2.33, 2.494, 24.701], [6.604, 7.893, 19.171], [8.877, 4.242, 24.337], [6.214, 2.493, 23.238], [7.929, 4.211, 20.623], [10.023, 5.993, 24.76], [7.994, 7.728, 20.611], [3.787, 9.513, 20.988], [5.096, 4.242, 22.946], [2.372, 0.741, 22.746], [9.568, 7.72, 19.18], [0.962, 5.994, 23.234], [2.331, 9.497, 24.707], [3.624, 4.241, 24.334], [7.582, 2.496, 24.716], [7.624, 4.239, 22.753], [2.232, 2.012, 15.468], [2.778, 4.246, 20.619], [0.012, 5.85, 19.424], [7.624, 0.749, 22.753], [1.237, 2.444, 21.128], [7.623, 7.743, 22.752], [4.772, 9.493, 24.757], [3.624, 0.742, 24.332], [9.037, 2.519, 20.939], [6.211, 5.992, 23.236], [6.466, 2.494, 21.099], [3.626, 7.742, 24.335], [7.581, 9.497, 24.707], [6.499, 9.52, 21.155], [2.374, 4.245, 22.748], [1.213, 9.476, 21.065], [8.876, 7.743, 24.336], [10.025, 2.492, 24.757], [10.345, 0.743, 22.942], [4.48, 1.481, 15.648], [2.135, 8.152, 16.678], [4.772, 2.491, 24.76], [3.759, 2.454, 20.909], [9.856, 3.417, 15.091], [2.611, 0.736, 20.626], [7.582, 5.994, 24.709], [2.801, 4.904, 15.646], [9.002, 9.514, 20.875], [2.374, 7.743, 22.751], [0.961, 9.494, 23.232], [8.877, 0.743, 24.336], [4.374, 4.209, 19.153], [8.609, 10.492, 13.687], [6.053, 1.349, 13.763], [6.836, 4.204, 17.693], [9.0, 5.941, 20.898], [9.627, 8.149, 15.439], [6.914, 3.485, 18.867], [3.504, 5.527, 16.309], [4.244, 6.13, 16.975], [6.151, 3.929, 13.465], [9.364, 4.231, 19.075], [10.146, 2.936, 16.092], [6.522, 0.662, 19.159], [3.346, 1.742, 15.548], [4.046, 0.694, 19.083], [6.834, 3.633, 16.631], [10.2, 9.684, 17.074], [1.617, 8.35, 18.866], [9.947, 8.931, 16.217], [6.72, 5.471, 17.935], [1.695, 7.646, 17.676]]}, "structure_after_r2SCAN": {"cell_angstrom": [10.5, 10.5, 30.0], "elements": "Si O O O O O O O O O Si O Si O O Si Si Si O O O O Si O O O O O Si O O Si O O O Si Si O O O O O O O O Si O Si O O Si Si Si O Si Si Si Si O O Si O O Si O O O Si O O Si O O O Hf Hf Hf O O Hf Hf O O O O Hf O O O Hf O O Hf O O O Hf O O Hf Hf Hf O Hf O O O O Hf O Hf O O O Hf Hf O O O O Hf O Hf O Hf O O O O Hf O O O O O O O Hf O O O O Hf Hf O Ag Ag C O O O C O O O C O C O O O O C O C", "tags": "101111111000101100001001001001001111110001001000101111111000110011000111211211111111222211121212121221211221222221112122212122121222112111211222111111111111111111111", "positions_angstrom": [[7.128, 4.118, 12.07], [1.604, 3.578, 8.65], [9.027, 1.637, 9.635], [2.188, 2.593, 10.941], [7.894, 5.502, 12.057], [8.115, 9.752, 9.932], [7.065, 0.073, 12.382], [4.014, 6.586, 10.644], [5.59, 9.368, 10.529], [5.848, 6.997, 9.012], [1.526, 3.075, 7.116], [8.261, 9.441, 5.385], [9.441, 2.326, 11.027], [1.726, 1.472, 7.051], [9.953, 7.006, 11.82], [0.776, 7.852, 11.476], [8.939, 3.014, 6.031], [4.393, 4.19, 7.058], [9.164, 0.213, 7.508], [5.529, 4.785, 6.0], [4.216, 1.069, 10.559], [5.599, 0.946, 6.214], [9.341, 0.075, 5.891], [0.543, 9.38, 11.852], [7.541, 5.536, 7.57], [2.897, 3.779, 6.453], [4.127, 2.492, 12.726], [0.413, 10.182, 5.629], [8.28, 0.438, 8.829], [2.033, 7.194, 12.295], [4.138, 5.215, 8.291], [7.196, 8.347, 6.017], [10.302, 3.637, 10.626], [7.5, 8.065, 11.799], [10.318, 1.365, 11.964], [0.746, 0.236, 12.721], [2.144, 8.542, 9.015], [5.742, 4.087, 11.16], [1.435, 9.415, 7.869], [3.192, 10.084, 5.981], [8.231, 4.339, 5.328], [0.262, 0.047, 14.223], [5.116, 2.912, 7.754], [6.744, 0.899, 8.544], [8.393, 6.687, 9.736], [7.1, 5.345, 6.01], [7.702, 2.66, 7.055], [7.386, 6.855, 8.513], [2.946, 9.426, 10.111], [7.171, 6.848, 5.33], [1.356, 3.742, 10.22], [4.31, 6.589, 9.064], [3.205, 1.632, 11.69], [8.126, 2.882, 11.836], [4.377, 10.136, 9.831], [8.433, 6.841, 11.344], [7.066, 9.517, 11.193], [1.708, 10.411, 6.612], [7.702, 8.119, 7.547], [9.097, 1.572, 5.24], [4.821, 3.927, 12.532], [3.729, 5.099, 12.742], [4.488, 10.1, 8.21], [6.295, 1.896, 7.352], [1.032, 7.746, 9.867], [2.333, 0.622, 12.582], [5.653, 8.899, 6.035], [4.717, 10.113, 6.601], [10.487, 3.394, 6.542], [1.898, 5.139, 10.764], [2.915, 6.007, 11.656], [3.244, 7.568, 8.328], [5.705, 5.077, 24.169], [2.3, 3.258, 18.622], [6.145, 5.261, 18.709], [7.144, 8.58, 22.642], [0.94, 1.57, 18.894], [5.011, 6.93, 18.495], [1.926, 5.533, 17.037], [8.815, -0.149, 20.048], [3.602, 6.888, 20.046], [10.203, -0.107, 18.549], [11.488, 1.546, 16.557], [7.39, 4.947, 20.314], [3.263, 5.079, 24.118], [1.893, 1.579, 22.637], [10.956, 8.578, 24.169], [6.029, -0.17, 22.351], [4.677, 5.134, 20.206], [6.123, 1.413, 18.912], [2.174, -0.135, 18.575], [11.278, 6.829, 22.354], [6.182, 8.598, 18.964], [6.03, 6.828, 22.356], [2.161, 5.214, 20.406], [11.279, 3.33, 22.353], [11.349, 8.703, 18.846], [3.263, 1.579, 24.11], [7.498, 6.949, 18.578], [9.809, 3.327, 23.746], [7.146, 1.578, 22.647], [8.858, 3.303, 20.029], [10.956, 5.078, 24.169], [8.897, 6.815, 20.017], [4.712, 8.594, 20.385], [6.029, 3.327, 22.355], [3.305, -0.174, 22.155], [10.42, 6.813, 18.588], [1.894, 5.079, 22.643], [3.263, 8.582, 24.116], [4.557, 3.326, 23.743], [8.514, 1.581, 24.125], [8.557, 3.324, 22.162], [3.224, -0.131, 15.629], [3.688, 3.322, 20.036], [0.922, 4.959, 18.816], [8.557, -0.166, 22.162], [2.172, 1.551, 20.525], [8.556, 6.828, 22.161], [5.704, 8.578, 24.166], [4.557, -0.173, 23.741], [9.964, 1.615, 20.344], [7.143, 5.077, 22.645], [7.394, 1.59, 20.5], [4.558, 6.827, 23.744], [8.514, 8.582, 24.116], [7.419, 8.59, 20.552], [3.307, 3.33, 22.156], [2.138, 8.547, 20.471], [9.808, 6.828, 23.745], [10.957, 1.577, 24.166], [11.278, -0.172, 22.351], [5.467, -0.662, 15.398], [3.016, 7.264, 16.109], [5.704, 1.576, 24.169], [4.685, 1.524, 20.331], [10.866, 2.883, 14.762], [3.533, -0.188, 20.035], [8.514, 5.08, 24.118], [3.6, 3.377, 15.505], [9.92, 8.603, 20.294], [3.306, 6.828, 22.16], [1.894, 8.579, 22.641], [9.809, -0.172, 23.745], [5.271, 3.279, 18.589], [8.729, 10.202, 13.702], [6.763, 1.57, 14.014], [7.523, 3.224, 17.078], [9.923, 5.026, 20.308], [10.663, 7.633, 14.594], [7.804, 2.605, 18.254], [4.209, 4.211, 16.006], [4.846, 5.049, 16.49], [6.202, 3.947, 13.47], [10.281, 3.328, 18.475], [11.17, 2.184, 15.628], [7.434, -0.25, 18.582], [4.334, -0.411, 15.528], [4.95, -0.225, 18.482], [7.309, 2.527, 16.086], [11.117, 8.821, 16.53], [2.453, 7.283, 18.301], [10.91, 8.259, 15.524], [7.445, 4.498, 17.191], [2.506, 6.691, 17.032]]}, "run_times": ["melt and quench of 2 cells with the learned potential PET-MAD, 64 runs (165 atoms): 2,186 to 5,695 s each on 4 vCPUs (AMD EPYC, Intel Xeon).", "r²SCAN relaxation, 126 runs (165 atoms): 220 to 1,682 s each on 16 vCPUs (AMD EPYC, Intel Xeon).", "HSE06 single point, 4 runs (165 atoms): 579 to 944 s each on 16 vCPUs (AMD EPYC, Intel Xeon)."]}